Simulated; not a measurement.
{"formula": "KBaB5O9", "space_group": "P2_1/c", "property": "an insulator's optical gap, which is its quasiparticle gap less the exciton's binding", "method": {"name": "G₀W₀ with the Bethe–Salpeter equation, starting from the crystal as relaxed in r²SCAN", "program": "dft", "as_run": ["Optical gap by G₀W₀ and the Bethe–Salpeter equation, in the DFT code, from r²SCAN's states on its structure from r²SCAN. Spin–orbit coupling, phonons and the ions' screening are left out."], "by_quantity": ["optical gap: G₀W₀ and the Bethe–Salpeter equation, for the lowest exciton, which may be dark or indirect"], "in_general": "The lowest singlet exciton's binding energy is taken off G₀W₀'s gap from r²SCAN, which copper can make 1 eV too low. Spin–orbit coupling, phonons and the ions' screening are left out. The result missed 45 measured optical gaps above 3 eV by 0.4 eV on average, against HSE06's 0.8. It was 0.3 eV too high in d⁰ and f⁰ oxides under 5 eV, probably partly because our basis is incomplete, and averaged 0.3 too low above 5 eV. The DFT code calculates the quasiparticle levels and solves the equation. Our own scripts extrapolate both in k-points and basis, subtract the binding from the gap, and use the Wannier–Mott formula for an exciton that is too wide.", "caveats": ["No parameter was fitted to measurement, but r²SCAN is G₀W₀'s usual start here because it came nearest to measured gaps in tests, which may have included this crystal."]}, "notes": ["Optical gap by G₀W₀ and the Bethe–Salpeter equation, in the DFT code, from r²SCAN's states on its structure from r²SCAN. Spin–orbit coupling, phonons and the ions' screening are left out."], "structure": {"cell": {"a": 6.69, "b": 14.509, "c": 8.482, "beta": 104.49}, "sites": [["K", "4e", 0.0335, 0.0856, 0.3411], ["Ba", "4e", 0.4079, 0.7273, 0.4442], ["B", "4e", 0.0457, 0.1537, 0.8599], ["B", "4e", 0.0847, 0.2443, 0.6185], ["B", "4e", 0.2968, 0.5617, 0.729], ["B", "4e", 0.3313, 0.1155, 0.7288], ["B", "4e", 0.42, 0.548, 0.1739], ["O", "4e", 0.0078, 0.1848, 0.0156], ["O", "4e", 0.0147, 0.7305, 0.7604], ["O", "4e", 0.0912, 0.5744, 0.6964], ["O", "4e", 0.2456, 0.1891, 0.6038], ["O", "4e", 0.2595, 0.1299, 0.8733], ["O", "4e", 0.2828, 0.0256, 0.6529], ["O", "4e", 0.361, 0.6356, 0.1486], ["O", "4e", 0.3691, 0.0264, 0.2698], ["O", "4e", 0.4372, 0.6313, 0.7273]], "relaxed_in": "r²SCAN", "starting_structure": "a measured one from the Crystallography Open Database"}, "values": {"optical_gap_by_G₀W₀_and_the_Bethe–Salpeter_equation_in_eV": 6.78, "energy_of_the_lowest_direct_exciton_by_G₀W₀_and_the_Bethe–Salpeter_equation_in_eV": 6.81, "excess_of_the_least_direct_gap_over_the_band_gap_by_G₀W₀_before_the_exciton_in_eV": 0.03, "binding_energy_of_the_exciton_that_the_optical_gap_counts_in_eV": 1.43, "band_gap_by_G₀W₀_before_the_exciton_in_eV": 8.21, "is_found_to_have_a_dark_or_weak_lowest_exciton_with_no_bright_line_within_0.4_eV_(counted_as_no_if_its_brightness_isn't_calculated)": true}, "notes_on_the_results": {"notes": ["Band gap by G₀W₀: 8.21 eV, indirect, from the zone-boundary point k = (0.5, 0, 0) to Γ. The least direct gap is 8.24 eV, at Γ. Other k-points, in another valley or along a flat band, lie so near an edge in energy that whether the gap is direct is too close to tell. Taken at face value, the valence band is about as high at a point near k = (0.25, 0, 0.25) as at the zone-boundary point k = (0.5, 0, 0). Here k is in the reciprocal axes of the conventional cell.", "On r²SCAN's bands, all moved by one shift, the equation binds the lowest singlet exciton by 1.52 eV below the least direct gap, with an electronic permittivity of 2.35 in the random-phase approximation, after numerical corrections to the 1.35 and 1.35 eV that meshes of 12 and 24 k-points give. On G₀W₀'s own levels, by a run on a coarse mesh, that becomes 1.43 eV.", "The lowest singlet is dark, with an oscillator strength of only about 0.0005 per nm³. It sets the optical gap all the same, since it can still absorb a little, by itself or with a phonon. Where the first bright line lies isn't settled.", "Optical gap: 6.78 eV, with a numerical error of about 0.14 eV. The binding energy is taken off the band gap, which lies a little under the least direct one."], "on_the_method": {"uncertainty_of_the_calculation": {"optical gap": "0.14 eV"}}}, "run_times": {"this_calculation": ["G₀W₀@r²SCAN quasiparticle energies with their ground state, 3 runs (64 atoms): from 65 s (2 k-points, 1,986 bands, 100 eV screening cutoff) to 2.6 min (2 k-points, 2,124 bands, 105 eV screening cutoff) on 16 vCPUs, summing to 4.9 min.", "G₀W₀@r²SCAN quasiparticle energies with their ground state, 3 runs (64 atoms): from 2.6 min (8 k-points, 1,986 bands, 100 eV screening cutoff) to 21 min (2 k-points, 7,765 bands, 260 eV screening cutoff) on 60 vCPUs (Intel Xeon), summing to 28 min.", "r²SCAN single point with band energies, 3 runs (64 atoms): from 9 s (12 k-points, bands at 2 k-points) to 70 s (48 k-points, bands at 53 k-points) on 16 vCPUs, summing to 2.0 min.", "r²SCAN DFPT permittivity and Born charges with their ground state (64 atoms, 20 k-points): 10 min on 16 vCPUs (AMD EPYC).", "BSE@r²SCAN singlet and triplet excitons with their ground state and RPA screening, 4 runs (64 atoms, 55 valence and 12 conduction bands, 640 empty bands in the screening, 50 eV screening cutoff): from 4.1 min (12 k-points) to 12 min (24 k-points) on 16 vCPUs, summing to 28 min.", "BSE@r²SCAN singlet and triplet excitons with their ground state and RPA screening (64 atoms, 8 k-points, 93 valence and 43 conduction bands, 2,089 empty bands in the screening, 110 eV screening cutoff): 33 min on 32 vCPUs (Intel Xeon).", "BSE@G₀W₀@r²SCAN singlet exciton with its quasiparticle energies and ground state (64 atoms, 12 k-points, 55 valence and 12 conduction bands, 1,810 empty bands in the screening, 100 eV screening cutoff): 3.2 h on 16 vCPUs (Intel Xeon).", "Together these used 109 vCPU-hours."]}}